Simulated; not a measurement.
{"formula": "FeCo14Ir", "space_group": "Amm2", "property": "electric field gradients and quadrupole couplings", "method": {"name": "r²SCAN", "program": "dft", "known_error": "These runs use the DFT code's usual PAW data, as the ground state did."}, "notes": ["The gradients are for atoms at rest. Vzz is the tensor's principal value of largest size. A coupling is the size of eQVzz/h, for the isotope's tabulated quadrupole moment Q (Stone, IAEA, INDC(NDS)-0833, 2021). A site's number counts its element's sites in the structure's order.", "Spin–orbit coupling is left out, which can move the gradients at and beside Ir. In our tests it moved some heavy elements' by next to nothing, and Bi's in Bi₂Se₃ by over half.", "The gradients are those of the magnetic state, whose order, uneven filling of the orbitals or slight distortion can give a site a gradient or an asymmetry that the structure's symmetry forbids. Where it makes a site's atoms differ, the largest is given. An NQR line leaves out the hyperfine field of that order, which would split it.", "The remaining notes are on the crystal's structure and ground state.", "r²SCAN puts the magnetic metals Cr, Fe and Co too low in energy beside many of their compounds, so one that has been made can seem unstable, most of all where that element is among its competing phases.", "r²SCAN can give a metal moments that are too large, or that the real one lacks, and can choose the wrong order."], "caution": "Some of these results are doubtful; see the notes after them.", "values": {"sites": {"Fe": {"Vzz_1e21_V_per_m2": -2.68, "asymmetry": 0.52}, "Co1": {"Vzz_1e21_V_per_m2": 0.74, "asymmetry": 0.35, "isotope": "59Co", "quadrupole_coupling_size_MHz": 7.51, "highest_NQR_line_MHz": 1.59}, "Co2": {"Vzz_1e21_V_per_m2": 0.67, "asymmetry": 0.24, "isotope": "59Co", "quadrupole_coupling_size_MHz": 6.77, "highest_NQR_line_MHz": 1.44}, "Co3": {"Vzz_1e21_V_per_m2": -1.55, "asymmetry": 0.37, "isotope": "59Co", "quadrupole_coupling_size_MHz": 15.7, "highest_NQR_line_MHz": 3.33}, "Co4": {"Vzz_1e21_V_per_m2": -1.68, "asymmetry": 0.09, "isotope": "59Co", "quadrupole_coupling_size_MHz": 17.1, "highest_NQR_line_MHz": 3.66}, "Co5": {"Vzz_1e21_V_per_m2": 4.16, "asymmetry": 0.47, "isotope": "59Co", "quadrupole_coupling_size_MHz": 42.3, "highest_NQR_line_MHz": 8.85}, "Co6": {"Vzz_1e21_V_per_m2": -0.66, "asymmetry": 0.92, "isotope": "59Co", "quadrupole_coupling_size_MHz": 6.65, "highest_NQR_line_MHz": 1.3}, "Co7": {"Vzz_1e21_V_per_m2": -1.9, "asymmetry": 0.45, "isotope": "59Co", "quadrupole_coupling_size_MHz": 19.2, "highest_NQR_line_MHz": 4.04}, "Ir": {"Vzz_1e21_V_per_m2": 5.59, "asymmetry": 0.58, "Vzz_axis": "along a", "isotope": "191Ir", "quadrupole_coupling_size_MHz": 110, "highest_NQR_line_MHz": 58.1}}}, "structure": {"cell": {"a": 8.162, "b": 5.018, "c": 8.667}, "sites": [["Fe", "2a", 0, 0, 0], ["Co", "2b", 0.5, 0, 0.1646], ["Co", "2b", 0.5, 0, 0.6662], ["Co", "4c", 0.2518, 0, 0.8289], ["Co", "4c", 0.2498, 0, 0.3281], ["Co", "4d", 0, 0.2492, 0.25], ["Co", "4e", 0.5, 0.2492, 0.914], ["Co", "8f", 0.2591, 0.2507, 0.0823], ["Ir", "2a", 0, 0, 0.5008]], "relaxed_in": "r²SCAN", "starting_structure": "a calculated one from the Alexandria database"}, "ground_state": {"method": "r²SCAN", "program": "dft", "energy_above_hull_meV_per_atom": 42, "magnetic_order": "ferromagnetic"}, "notes_on_the_results": {"notes": ["By Löwdin's projections in the DFT code, Ir's d orbitals hold 8.15 electrons, and dxy + dx²−y² − (dxz + dyz)/2 − dz² is +0.02, with z along the axis of Vzz. These counts move charge from anions to cations, so they compare only between sites with like neighbours, and to about 0.03 electron. A positive imbalance makes Vzz more positive, but uneven p orbitals, which aren't counted, often outweigh it.", "The gradient at Ir is less sure than the known error says.", "At Fe, Co1, Co2, Co3, Co4, Co5, Co6 and Co7, a coarser mesh of k-points may change the gradient by up to a quarter, or by 0.04 × 10²¹ V/m² where it is small.", "Where the asymmetry is near 1, Vzz's sign and axis say little."]}, "run_times": {"this_property": ["r²SCAN single point with electric field gradients (16 atoms, 1,024 k-points, spin-polarised): 4.2 min on 16 vCPUs (Intel Xeon).", "r²SCAN single point with electric field gradients on a coarser k-mesh as a check (16 atoms, 480 k-points, spin-polarised): 3.2 min on 16 vCPUs (Intel Xeon).", "r²SCAN single point (16 atoms, 1,200 k-points, spin-polarised): 6.1 min on 16 vCPUs (Intel Xeon).", "Together these used 3.6 vCPU-hours."]}}